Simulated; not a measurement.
{"material": "amorphous SiO₂/largely crystalline HfO₂ with an oxide layer of 75% Al and 25% Hg", "family": "dipole layers between amorphous silica and largely crystalline hafnia", "design": {"dopant": "Al", "codopant": "Hg", "share": 25}, "added_cations_1e14_per_cm2": {"Al": 5.44, "Hg": 1.81}, "method": "Learned potentials made this structure. NEP89 quenched the two films, and PET-MAD relaxed them, and then, with every mass set to 25 u, melted the middle of the stack at 5000 K, held it at 3200 K for 4.5 ps, cooled it to 1400 K in 9 ps and then to 100 K, and relaxed it. r²SCAN at 500 eV (PAW, Γ point, dipole correction) then relaxed it for up to 12 steps, towards 0.12 eV/Å. Atoms tagged 0 stayed where the potentials put them, and those tagged 2 moved as one body. The undoped stacks' and crystalline oxides' values were calculated beforehand in the DFT code, with the same PAW files. A threshold shift is the vacuum step of a blank, which is the same stack with a layer of HfO₂, less this stack's.", "check_against_measurements": "This method missed its check: for six elements, differences between mean shifts were 0.32 V off, where 0.25 was allowed and predicting no change gives 0.44. That supports a large change's direction, and not its size. The other quantities are unchecked. Measured with Al alone, in other stacks: +40 mV for each 10¹⁴/cm² (Suarez-Segovia et al., IEEE Electron Device Letters), and +0.12 V for 0.56 nm of its oxide (Zheng et al., IEEE Transactions on Electron Devices, 2022). No measured shift was compared for Hg.", "limits": "There is no silicon channel, gate metal or fixed charge, and the layer was put at the interface by hand. The potentials have no explicit long-range electrostatics. PET-MAD's energies favour large dipoles more than r²SCAN's do, so it probably exaggerates differences between layers. The slab's free faces can set its gap. The melt's height is fixed by an assumed volume for each oxide, which the added thickness mostly repeats.", "note": "This is one small glass. Its step scatters from glass to glass by 0.6 to 1.2 V, depending on the layer, so only the mean of many is a prediction. A state's shares are as the DFT code divides it among the atoms, and another division would give other shares.", "zero_of_the_shifts": "The blank only adds HfO₂ to HfO₂, which should shift nothing, yet its vacuum step lies 0.26 ± 0.05 V from that of the stack with no layer, for an unknown cause. So the zero of these shifts is unsure by about that much, and those from the blank were mostly more negative than the measured ones.", "threshold_shift_of_all_cells_V": {"mean": -0.363, "standard_error": 0.088, "cells": 101, "mean_from_the_stack_with_no_layer": -0.082}, "r2SCAN": {"vacuum_step_hafnia_less_silica_eV": -1.443, "slab_gap_eV": 3.243, "highest_filled_state_shares": {"O": 0.94, "Si": 0.01, "Hf": 0.0, "Hg": 0.0, "Al": 0.04}, "lowest_empty_state_shares": {"O": 0.5, "Si": 0.04, "Hf": 0.01, "Hg": 0.4, "Al": 0.04}, "threshold_shift_V": -0.141, "largest_force_left_eV_per_angstrom": 0.068, "dopants": {"Al": {"effective_coordination_number": 4.02, "oxygen_bond_angstrom": 1.782, "share_of_its_oxygens_on_Si": 0.44, "share_of_its_oxygens_on_Hf": 0.39}, "Hg": {"effective_coordination_number": 2.19, "oxygen_bond_angstrom": 2.088, "share_of_its_oxygens_on_Si": 0.4, "share_of_its_oxygens_on_Hf": 0.2}}, "Si_O_Si_bridges": 43, "oxygens_on_one_Si": 10, "O_O_bonds": 0}, "structure_from_the_learned_potentials": {"cell_angstrom": [10.5, 10.5, 29.0], "elements": "O O Si O O O O Si O O O Si O O O Si O Si Si O O O O O O O Si O Si Si O O O Si O O Si O Si O Si O O O O Si O O Si O Si O O O O Si O O Si O O Si Si O O Si Si O Si Si O O O Hf O Hf O Hf Hf Hf Hf Hf O O O O O Hf O O O O O O O Hf O Hf O Hf O Hf O O Hf O Hf O Hf O O O Hf O O O O Hf O O O O O Hf O Hf Hf O O O Hf O Hf O O O O Hf O Hf O O O O O Hg Hg O O Al O O O Al O O O Al O Al O Al Al", "tags": "0111011001111001111101001101100101010000011001100000110001111011000011011112221212222212111212112221222111221211112221221212112112111111222221211111111111111111111", "positions_angstrom": [[8.967, 6.445, 8.462], [0.201, 6.512, 15.18], [3.449, 3.758, 11.771], [4.88, 6.785, 10.067], [9.405, 0.626, 8.348], [8.792, 6.759, 12.624], [9.238, 4.933, 10.661], [9.169, 3.607, 6.593], [5.308, 5.463, 5.634], [6.013, 5.408, 15.028], [6.148, 6.768, 12.426], [7.494, 7.554, 12.041], [1.424, 9.241, 12.397], [7.286, 8.563, 8.226], [1.901, 3.538, 7.875], [8.161, 1.681, 14.364], [8.356, 0.255, 10.681], [2.093, 4.356, 9.272], [9.662, 10.398, 9.77], [2.682, 9.439, 9.882], [4.008, 9.13, 7.715], [3.709, 4.615, 9.256], [6.119, 5.39, 8.067], [0.86, 5.498, 9.135], [7.446, 9.104, 12.54], [7.546, 1.222, 12.977], [3.455, 10.267, 8.71], [7.754, 4.418, 12.991], [1.896, 10.112, 11.154], [6.698, 5.622, 6.515], [3.082, 10.198, 5.553], [0.54, 0.311, 10.51], [2.336, 0.606, 7.886], [7.291, 0.09, 11.869], [7.866, 4.524, 6.168], [3.258, 3.252, 13.26], [9.377, 0.523, 6.721], [7.292, 7.122, 6.159], [1.704, 3.716, 6.272], [3.676, 7.601, 5.419], [1.979, 0.696, 6.291], [8.005, 0.455, 15.448], [3.097, 0.703, 11.56], [3.804, 6.419, 7.599], [4.608, 0.813, 9.233], [4.667, 6.723, 11.707], [5.742, 0.312, 11.463], [8.884, 2.026, 6.269], [8.414, 7.812, 9.136], [9.402, 3.874, 8.178], [4.685, 5.792, 8.79], [0.396, 0.261, 6.144], [2.087, 3.705, 10.782], [3.958, 5.293, 11.942], [2.661, 4.949, 5.709], [9.754, 5.168, 9.083], [0.123, 4.007, 5.911], [10.379, 4.732, 13.134], [7.288, 4.58, 14.554], [3.859, 7.931, 12.41], [7.603, 7.475, 10.458], [7.172, 8.71, 6.592], [9.094, 5.144, 12.279], [4.603, 2.768, 11.1], [8.358, 9.813, 6.223], [4.127, 9.036, 6.098], [3.829, 6.07, 6.016], [2.122, 2.226, 5.716], [9.264, 10.208, 16.22], [4.51, 1.182, 10.843], [5.762, 9.239, 5.926], [9.659, 8.79, 9.481], [0.374, 1.661, 19.683], [7.41, 3.111, 18.4], [9.032, 4.443, 18.013], [3.874, 9.391, 22.046], [0.372, 5.51, 23.526], [2.121, 1.555, 23.15], [3.826, 8.315, 17.926], [7.369, 4.147, 22.056], [5.58, 5.672, 19.444], [2.122, 6.807, 23.154], [9.112, 5.558, 21.574], [7.374, 7.955, 23.581], [9.11, 0.307, 21.563], [0.372, 7.953, 23.577], [4.014, 1.689, 19.362], [0.371, 4.144, 22.051], [7.316, 1.682, 19.82], [0.466, 3.531, 15.995], [4.164, 2.805, 16.029], [5.624, 8.277, 21.765], [8.598, 5.212, 15.337], [2.121, 5.556, 21.571], [9.266, 7.172, 17.731], [0.487, 8.351, 18.225], [7.369, 2.702, 23.579], [7.371, 9.393, 22.046], [9.118, 3.031, 21.762], [9.147, 5.794, 19.463], [9.121, 8.277, 21.762], [0.37, 9.392, 22.048], [7.366, 0.26, 23.52], [0.358, 4.415, 19.872], [7.285, 8.284, 18.168], [0.296, 9.64, 19.798], [9.117, 1.556, 23.148], [5.62, 3.03, 21.765], [2.173, 0.567, 19.371], [5.623, 5.559, 21.573], [5.622, 9.468, 17.962], [1.974, 1.263, 14.613], [0.34, 3.16, 18.176], [2.17, 9.641, 17.92], [3.873, 0.257, 23.519], [2.123, 3.028, 21.76], [0.372, 2.7, 23.572], [9.108, 0.597, 19.482], [5.619, 0.308, 21.561], [3.872, 7.952, 23.577], [7.362, 4.421, 19.97], [2.122, 8.278, 21.762], [0.371, 6.967, 19.703], [5.623, 6.806, 23.159], [7.409, 9.618, 19.863], [3.707, 3.215, 18.027], [5.619, 1.553, 23.149], [7.359, 7.694, 16.045], [3.849, 4.426, 19.892], [0.363, 0.26, 23.519], [5.639, 0.424, 19.399], [9.622, 2.227, 14.231], [2.15, 5.824, 19.45], [7.075, 2.874, 15.026], [0.017, 0.658, 16.348], [2.127, 4.476, 17.972], [7.368, 5.51, 23.536], [9.12, 6.808, 23.158], [3.868, 2.7, 23.579], [3.872, 4.144, 22.053], [2.119, 0.305, 21.566], [4.853, 0.868, 14.59], [3.871, 5.51, 23.528], [2.038, 7.166, 17.822], [5.631, 4.185, 18.034], [4.385, 9.439, 13.739], [0.906, 7.827, 13.723], [3.886, 9.697, 19.87], [2.042, 1.98, 17.873], [10.344, 4.77, 14.891], [3.904, 6.947, 19.506], [9.743, 8.785, 15.636], [8.855, 9.789, 17.785], [5.752, 6.906, 15.939], [9.066, 2.002, 17.989], [5.682, 6.868, 17.749], [7.384, 6.897, 19.6], [3.431, 2.081, 14.497], [4.328, 7.956, 15.931], [9.068, 7.101, 15.883], [6.138, 1.617, 17.534], [0.546, 1.886, 15.238], [5.644, 1.828, 15.877]]}, "structure_after_r2SCAN": {"cell_angstrom": [10.5, 10.5, 29.0], "elements": "O O Si O O O O Si O O O Si O O O Si O Si Si O O O O O O O Si O Si Si O O O Si O O Si O Si O Si O O O O Si O O Si O Si O O O O Si O O Si O O Si Si O O Si Si O Si Si O O O Hf O Hf O Hf Hf Hf Hf Hf O O O O O Hf O O O O O O O Hf O Hf O Hf O Hf O O Hf O Hf O Hf O O O Hf O O O O Hf O O O O O Hf O Hf Hf O O O Hf O Hf O O O O Hf O Hf O O O O O Hg Hg O O Al O O O Al O O O Al O Al O Al Al", "tags": "0111011001111001111101001101100101010000011001100000110001111011000011011112221212222212111212112221222111221211112221221212112112111111222221211111111111111111111", "positions_angstrom": [[8.967, 6.445, 8.462], [0.407, 6.334, 15.042], [3.437, 3.714, 11.741], [4.89, 6.776, 10.069], [9.405, 0.626, 8.348], [8.779, 6.674, 12.648], [9.217, 4.92, 10.612], [9.169, 3.607, 6.593], [5.308, 5.463, 5.634], [6.144, 5.198, 14.877], [6.136, 6.756, 12.432], [7.504, 7.513, 12.056], [1.382, 9.189, 12.324], [7.286, 8.563, 8.226], [1.901, 3.538, 7.875], [8.32, 1.541, 14.164], [8.34, 0.158, 10.625], [2.09, 4.355, 9.263], [9.674, 10.368, 9.744], [2.686, 9.42, 9.866], [4.008, 9.13, 7.715], [3.706, 4.619, 9.258], [6.119, 5.39, 8.067], [0.86, 5.498, 9.135], [7.457, 9.064, 12.549], [7.532, 1.219, 12.832], [3.455, 10.267, 8.71], [7.835, 4.267, 12.858], [1.893, 10.094, 11.125], [6.698, 5.622, 6.515], [3.082, 10.198, 5.553], [0.54, 0.304, 10.49], [2.336, 0.606, 7.886], [7.275, 0.015, 11.807], [7.866, 4.524, 6.168], [3.166, 3.219, 13.223], [9.377, 0.523, 6.721], [7.292, 7.122, 6.159], [1.704, 3.716, 6.272], [3.676, 7.601, 5.419], [1.979, 0.696, 6.291], [8.162, 0.276, 15.187], [3.093, 0.679, 11.542], [3.804, 6.419, 7.599], [4.608, 0.813, 9.233], [4.66, 6.669, 11.698], [5.722, 0.205, 11.414], [8.884, 2.026, 6.269], [8.414, 7.812, 9.136], [9.402, 3.874, 8.178], [4.685, 5.792, 8.79], [0.396, 0.261, 6.144], [2.087, 3.664, 10.75], [3.984, 5.229, 11.923], [2.661, 4.949, 5.709], [9.754, 5.168, 9.083], [0.123, 4.007, 5.911], [10.469, 4.649, 12.967], [7.438, 4.41, 14.43], [3.793, 7.824, 12.41], [7.63, 7.472, 10.474], [7.172, 8.71, 6.592], [9.134, 5.082, 12.214], [4.623, 2.719, 11.131], [8.358, 9.813, 6.223], [4.127, 9.036, 6.098], [3.829, 6.07, 6.016], [2.122, 2.226, 5.716], [9.422, 10.012, 15.925], [4.516, 1.14, 10.839], [5.762, 9.239, 5.926], [9.69, 8.763, 9.445], [0.55, 1.459, 19.372], [7.592, 2.913, 18.095], [9.223, 4.247, 17.711], [4.049, 9.189, 21.723], [0.548, 5.308, 23.203], [2.296, 1.352, 22.826], [3.992, 8.128, 17.664], [7.544, 3.945, 21.733], [5.765, 5.478, 19.134], [2.297, 6.604, 22.831], [9.287, 5.355, 21.251], [7.549, 7.752, 23.257], [9.285, 0.104, 21.24], [0.547, 7.75, 23.253], [4.182, 1.48, 19.086], [0.547, 3.942, 21.728], [7.497, 1.488, 19.512], [0.639, 3.296, 15.714], [4.332, 2.687, 15.79], [5.8, 8.074, 21.442], [8.776, 5.055, 15.148], [2.296, 5.354, 21.247], [9.41, 6.992, 17.439], [0.662, 8.145, 17.902], [7.544, 2.5, 23.255], [7.546, 9.191, 21.723], [9.293, 2.828, 21.439], [9.32, 5.603, 19.149], [9.296, 8.074, 21.439], [0.546, 9.19, 21.724], [7.541, 0.058, 23.197], [0.54, 4.22, 19.563], [7.448, 8.092, 17.874], [0.466, 9.437, 19.467], [9.292, 1.354, 22.825], [5.795, 2.828, 21.441], [2.345, 0.359, 19.053], [5.798, 5.356, 21.249], [5.796, 9.284, 17.653], [2.172, 0.993, 14.413], [0.52, 2.95, 17.888], [2.335, 9.445, 17.598], [4.048, 0.055, 23.196], [2.298, 2.825, 21.436], [0.547, 2.498, 23.248], [9.281, 0.396, 19.164], [5.794, 0.105, 21.237], [4.047, 7.749, 23.253], [7.551, 4.224, 19.649], [2.297, 8.075, 21.439], [0.545, 6.773, 19.382], [5.798, 6.604, 22.836], [7.582, 9.42, 19.547], [3.877, 3.028, 17.781], [5.795, 1.35, 22.826], [7.501, 7.519, 15.739], [4.02, 4.228, 19.581], [0.539, 0.057, 23.196], [5.817, 0.234, 19.085], [9.8, 1.993, 13.932], [2.319, 5.63, 19.135], [7.29, 2.731, 14.925], [0.182, 0.445, 16.063], [2.296, 4.283, 17.663], [7.544, 5.308, 23.213], [9.296, 6.605, 22.835], [4.044, 2.497, 23.255], [4.047, 3.941, 21.73], [2.294, 0.102, 21.243], [4.987, 0.783, 14.351], [4.047, 5.307, 23.205], [2.222, 6.969, 17.522], [5.816, 3.987, 17.745], [4.394, 9.36, 13.663], [1.107, 7.673, 13.603], [4.055, 9.484, 19.541], [2.23, 1.78, 17.574], [10.543, 4.617, 14.71], [4.08, 6.742, 19.219], [9.871, 8.592, 15.32], [9.011, 9.59, 17.477], [5.89, 6.753, 15.66], [9.24, 1.797, 17.68], [5.842, 6.696, 17.462], [7.555, 6.701, 19.304], [3.54, 1.958, 14.322], [4.469, 7.794, 15.658], [9.204, 6.918, 15.596], [6.282, 1.413, 17.266], [0.719, 1.658, 14.944], [5.793, 1.699, 15.632]]}, "run_times": ["melt and quench of 2 cells with the learned potential PET-MAD, 64 runs (163 atoms): 2,232 to 5,127 s each on 4 vCPUs (AMD EPYC, Intel Xeon).", "r²SCAN relaxation, 123 runs (163 atoms): 96 to 1,731 s each on 16 vCPUs (AMD EPYC, Intel Xeon).", "HSE06 single point, 3 runs (163 atoms): 412 to 767 s each on 16 vCPUs (AMD EPYC, Intel Xeon)."]}